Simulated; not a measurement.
{"property": "hyperfine couplings of a paramagnetic defect, as ESR and ENDOR would see them", "host": "hafnon, HfSiO₄", "formula": "HfSiO4", "defect": "Y on a site of Hf next to an interstitial H", "symbol": "Y_Hf–H_i", "charge": 1, "spin_S": "1/2", "method": "Every coupling is calculated by DFT, and not measured, in the plane-wave PAW program VASP 6.6.1 (a patched build), with the tensors as in Szász, Hornos, Marsman and Gali (Phys. Rev. B 88, 075202). Each is under its method's name: the screened hybrid HSE06; DD-PBE0, an unscreened hybrid with a share of 1/ε∞ = 0.269 of exact exchange (with ε∞ from r²SCAN in our DFT code); the meta-GGA r²SCAN; or the GGA PBEsol. With less exact exchange a trapped carrier tends to spread further. The cell has 180 sites, on r²SCAN's lattice from our DFT code, with the Γ point alone, a cutoff of 400 eV and the PAW files H, Hf_sv, O, Si_GW and Y_sv. The starting structure and the spin came from an earlier search over sites, shapes and spins, in r²SCAN and HSE06 in our DFT code. HSE06 relaxed it at that spin, aiming at forces under 0.05 eV/Å. Each method was then made self-consistent at that one structure and spin, from HSE06's orbitals. The contact term includes VASP's perturbative term for the core's polarisation at O, which VASP finds with a GGA's potential in every method. It leaves out the frozen core's polarisation at Hf, Si and Y. No quadrupole coupling is given for Hf, as the field gradient there depends too much on the PAW file or on spin–orbit coupling. The calculation is scalar-relativistic, with no spin–orbit coupling, and so has no g shift and no orbital term. It has no vibrations either. Nuclear spins, moments and abundances are from EasySpin's table, after Stone (IAEA INDC(NDS)-0658 and 0650).", "lab_check": "For nuclei other than transition-metal guests' own, the method passed its check against 73 measured couplings of 45 centres: HSE06's median error in a coupling's size was 7%, with 65 within 30%. DD-PBE0's was 7%, r²SCAN's 10% and PBEsol's 19%. HSE06's median error in 16 measured quadrupole couplings' sizes was 8%, and 58 of 71 centres had the point group of their source's model. Signs weren't checked, and many of the measured values were read from abstracts or from others' tables. Another 8 measured centres have no finished calculation.", "known_error": "In tests in HSE06 on a few centres, the largest coupling of the atom with the most spin changed by up to 7% in a cell twice as large (5 centres, in SiC, AlN, Si₃N₄ and HfO₂), by up to 3% with a higher cutoff and finer grids (9 centres), and by under 1% when relaxed further (10). In the first two of those tests, weaker couplings changed by up to 11% and 6%. All of those were at the Γ point. For five more centres in smaller cells of InGaZnO₄, In₂O₃ and ZnO, three of them at a mean-value point, the higher cutoff and finer grids changed none by over 4%. In narrower gaps the spin reaches further, and the errors are larger: for Se⁺ in Si, in PBEsol, 512 sites on a mesh changed the nearest Si's coupling by about 20%, and a weaker one by over a factor of two. Each PAW file was tested on a few small radicals or free ions, against all-electron X2C in PySCF in the same functional, with the coupling's operator by our own code. Each isotope below has VASP's error in a for the worst test with s-like spin, and for the worst with pure p or d spin, whose a comes from polarisation alone, where there was such a test. Those errors are percentages of the all-electron HSE06 value, and a positive one lies on the side away from zero. With p or d spin, much of r²SCAN's and PBEsol's difference from HSE06 in a is this error in the core's treatment, so b and the atoms' spins compare the functionals more fairly. The field gradients weren't tested in that way. Quadrupole couplings of B, Zn, Ga, Ge and In may be somewhat off. Searching 61 defects again, with three times the random moves, found a lower state at 7 of their 183 stable charges (4%).", "definitions": "Couplings are for H = S·A·I, with the state's whole spin S, and include the sign of the isotope's magnetic moment. The isotropic part a is the contact term. The axial part b is half of the dipolar principal value of largest size, so an axial tensor has a + 2b along its axis and a − b across it. At g = 2, 28.0 MHz splits a line by 1 mT. Vzz is the electric field gradient's principal value of largest size, and η is |Vxx − Vyy|/|Vzz|. In the methods other than HSE06, b and Vzz are from the principal values whose axes lie nearest to HSE06's. An atom's spin is the net spin, in electrons, of all the space that is nearer to it than to any other atom, so a vacancy's is shared among its neighbours. The parts by angular momentum are those within its PAW sphere, which misses much of a diffuse orbital and can take in some of a neighbour's. Places are in Å from the defect's middle. They and the axes are in the Cartesian frame of the primitive cell below. A small v is a vacancy.", "structure_in_HSE06": {"in_words": "One H lies between the sites, with 1 O at 0.99 Å. One Y lies on an 8-fold site of Hf, with 8 O at 2.14 to 2.63 Å and 1 H at 2.62 Å. Those two atoms are 2.62 Å apart.", "atoms_as_element_x_y_z_spin": ["H -1.05 0.70 0.34 0.00", "Y 1.05 -0.70 -0.34 0.00", "O -1.16 -0.28 0.32 0.01", "O -1.18 2.52 0.78 0.00", "O 3.14 -0.63 0.11 0.00", "O 0.91 -2.84 -0.66 0.00", "Si -2.51 -0.60 1.29 0.00", "O 0.89 1.53 -0.62 0.01", "O 2.19 -0.65 -2.30 0.00", "O -2.41 1.43 -1.37 0.00", "O 0.90 -1.83 1.69 0.04", "O -0.34 -0.64 -2.24 0.00", "Si -2.41 2.65 -0.29 0.00", "O -2.50 0.59 2.36 0.00", "O 1.06 0.70 1.88 0.59", "O -3.58 -0.66 0.11 0.00", "Hf -2.42 -0.63 -1.86 0.00", "Si 0.91 -0.64 -3.29 0.00", "O 2.08 2.54 3.10 0.29"]}, "spin_on_all_atoms_by_element": {"HSE06": {"H": 0.0, "Hf": -0.02, "O": 1.03, "Si": -0.01, "Y": 0.0}, "DD-PBE0": {"H": 0.0, "Hf": -0.02, "O": 1.03, "Si": -0.01, "Y": 0.0}, "r²SCAN": {"H": 0.0, "Hf": -0.02, "O": 1.04, "Si": -0.02, "Y": 0.0}, "PBEsol": {"H": 0.0, "Hf": -0.02, "O": 1.03, "Si": -0.01, "Y": 0.0}}, "isotopes": {"¹H": {"I": "1/2", "γ/2π_MHz/T": 42.577, "natural_abundance_percent": 99.9885, "tests_on_radicals": {"with s-like spin": {"all_electron_a_in_HSE06_MHz": 1440, "VASP's_error_percent": {"HSE06": 0, "r²SCAN": 1, "PBEsol": 0}}}}, "⁸⁹Y": {"I": "1/2", "γ/2π_MHz/T": -2.095, "natural_abundance_percent": 100.0, "tests_on_radicals": {"with pure d spin": "none", "with s-like spin": {"all_electron_a_in_HSE06_MHz": -782, "VASP's_error_percent": {"HSE06": 3, "r²SCAN": 4, "PBEsol": 3}}, "VASP's_error_in_b_in_HSE06_percent": 8}}, "¹⁷O": {"I": "5/2", "γ/2π_MHz/T": -5.774, "Q_barn": -0.0256, "natural_abundance_percent": 0.038, "tests_on_radicals": {"with s-like spin": {"all_electron_a_in_HSE06_MHz": -275, "VASP's_error_percent": {"HSE06": 3, "r²SCAN": 15, "PBEsol": 6}}, "with pure p spin": {"all_electron_a_in_HSE06_MHz": -58.8, "VASP's_error_percent": {"HSE06": 5, "r²SCAN": 69, "PBEsol": 19}}, "VASP's_error_in_b_in_HSE06_percent": 2}}, "²⁹Si": {"I": "1/2", "γ/2π_MHz/T": -8.465, "natural_abundance_percent": 4.6832, "tests_on_radicals": {"with s-like spin": {"all_electron_a_in_HSE06_MHz": -416, "VASP's_error_percent": {"HSE06": 1, "r²SCAN": -5, "PBEsol": 2}}, "with pure p spin": {"all_electron_a_in_HSE06_MHz": -145, "VASP's_error_percent": {"HSE06": 3, "r²SCAN": -15, "PBEsol": 8}}, "VASP's_error_in_b_in_HSE06_percent": -1}}, "¹⁷⁷Hf": {"I": "7/2", "γ/2π_MHz/T": 1.728, "Q_barn": 3.37, "natural_abundance_percent": 18.6, "tests_on_radicals": {"with pure d spin": "none", "with s-like spin": {"all_electron_a_in_HSE06_MHz": 511, "VASP's_error_percent": {"HSE06": 10, "r²SCAN": 10, "PBEsol": 12}}, "VASP's_error_in_b_in_HSE06_percent": -7}}}, "about_the_shells": "No symmetry was imposed on the runs. The approximate point group has those of the crystal's operations that keep the nearby atoms within 0.07 Å (0.2 Å in a flexible network, if its bonds match), and the main spins and their couplings within 15%, in HSE06 or on a mesh if one was run. Spins and tensors are averaged over it, since the supercell and its k-point often have less symmetry than the defect. Where they split like nuclei by more than that, the group found is too low. A shell is the nuclei of one element that lie about as far from the defect's middle and whose principal values match within about 5% of the largest, by symmetry or by chance. Its values are their mean, and its place, neighbours and axis are those of one of them. Only the defect's own atoms, those with the most spin and the most strongly coupled are given, and none that lies nearly as close to the defect's image in the next cell. The values are for one frozen structure, whose spin can be gathered on fewer atoms than ESR finds. A real centre that hops or tunnels between like distortions shows their average, and one on another of the host's sites may differ.", "approximate_point_group": "C1", "shells": [{"nucleus": "¹H", "count": 1, "role": "the defect's own", "place_Å": "-1.05 0.70 0.34", "from_the_nearest_atom_with_the_most_spin_Å": 2.61, "neighbours": "1 O at 0.99 Å and 1 Y at 2.62 Å", "spin_on_each_atom": {"HSE06": 0.001, "DD-PBE0": 0.001, "r²SCAN": 0.001, "PBEsol": 0.001}, "isotropic_a_MHz": {"HSE06": 0.06, "DD-PBE0": 0.08, "r²SCAN": 0.14, "PBEsol": 0.23}, "axial_b_MHz": {"HSE06": 2.81, "DD-PBE0": 2.9, "r²SCAN": 2.17, "PBEsol": 1.71}, "principal_values_in_HSE06_MHz": [5.68, -3.69, -1.81], "axis_of_b_in_HSE06": "0.81 -0.06 0.58"}, {"nucleus": "⁸⁹Y", "count": 1, "role": "the defect's own", "place_Å": "1.05 -0.70 -0.34", "from_the_nearest_atom_with_the_most_spin_Å": 2.63, "neighbours": "8 O at 2.14 to 2.63 Å and 1 H at 2.62 Å", "spin_on_each_atom": {"HSE06": 0.001, "DD-PBE0": 0.001, "r²SCAN": 0.001, "PBEsol": 0.001}, "spin_in_its_sphere_in_HSE06": {"s": -0.001, "p": 0.001, "f": 0.001}, "isotropic_a_MHz": {"HSE06": 3.74, "DD-PBE0": 3.69, "r²SCAN": 2.62, "PBEsol": 1.68}, "axial_b_MHz": {"HSE06": -1.0, "DD-PBE0": -1.0, "r²SCAN": -1.03, "PBEsol": -0.83}, "principal_values_in_HSE06_MHz": [4.89, 4.59, 1.73], "axis_of_b_in_HSE06": "0.13 0.88 0.46"}, {"nucleus": "¹⁷O", "count": 1, "role": "the one with the most spin in HSE06", "place_Å": "1.06 0.70 1.88", "neighbours": "1 Si at 1.68 Å, 1 Hf at 2.18 Å and 1 Y at 2.63 Å", "spin_on_each_atom": {"HSE06": 0.585, "DD-PBE0": 0.604, "r²SCAN": 0.448, "PBEsol": 0.339}, "spin_in_its_sphere_in_HSE06": {"s": 0.011, "p": 0.49}, "isotropic_a_MHz": {"HSE06": -54.4, "DD-PBE0": -55.4, "r²SCAN": -66.3, "PBEsol": -23.0}, "core's_part_of_a_in_HSE06_MHz": 78.0, "axial_b_MHz": {"HSE06": -92.7, "DD-PBE0": -95.6, "r²SCAN": -70.9, "PBEsol": -51.6}, "principal_values_in_HSE06_MHz": [-240, 38.7, 37.9], "axis_of_b_in_HSE06": "0.60 0.47 0.65", "quadrupole_coupling_eQVzz/h_MHz": {"HSE06": -9.91, "DD-PBE0": -10.3, "r²SCAN": -6.78, "PBEsol": -4.35}, "η_in_HSE06": 0.76}, {"nucleus": "¹⁷O", "count": 1, "place_Å": "2.08 2.54 3.10", "from_the_nearest_atom_with_the_most_spin_Å": 2.43, "neighbours": "1 Si at 1.66 Å and 2 Hf at 2.20 to 2.26 Å", "spin_on_each_atom": {"HSE06": 0.29, "DD-PBE0": 0.286, "r²SCAN": 0.261, "PBEsol": 0.213}, "spin_in_its_sphere_in_HSE06": {"s": 0.007, "p": 0.252}, "isotropic_a_MHz": {"HSE06": -40.1, "DD-PBE0": -41.2, "r²SCAN": -44.7, "PBEsol": -19.7}, "core's_part_of_a_in_HSE06_MHz": 40.7, "axial_b_MHz": {"HSE06": -48.2, "DD-PBE0": -47.7, "r²SCAN": -42.6, "PBEsol": -33.3}, "principal_values_in_HSE06_MHz": [-137, 8.71, 7.59], "axis_of_b_in_HSE06": "0.28 0.88 0.37", "quadrupole_coupling_eQVzz/h_MHz": {"HSE06": 3.83, "DD-PBE0": 3.81, "r²SCAN": 3.25, "PBEsol": 2.54}, "η_in_HSE06": 0.8}, {"nucleus": "²⁹Si", "count": 1, "place_Å": "0.93 -0.69 2.81", "from_the_nearest_atom_with_the_most_spin_Å": 1.68, "neighbours": "4 O at 1.60 to 1.68 Å", "spin_on_each_atom": {"HSE06": -0.009, "DD-PBE0": -0.009, "r²SCAN": -0.01, "PBEsol": -0.005}, "spin_in_its_sphere_in_HSE06": {"s": -0.003, "p": -0.007, "d": -0.002}, "isotropic_a_MHz": {"HSE06": 21.8, "DD-PBE0": 22.2, "r²SCAN": 20.0, "PBEsol": 14.2}, "axial_b_MHz": {"HSE06": -0.73, "DD-PBE0": -0.76, "r²SCAN": -0.44, "PBEsol": -0.42}, "principal_values_in_HSE06_MHz": [23.1, 22.0, 20.3], "axis_of_b_in_HSE06": "0.05 0.84 -0.55"}, {"nucleus": "¹⁷O", "count": 1, "place_Å": "0.90 -1.83 1.69", "from_the_nearest_atom_with_the_most_spin_Å": 2.55, "neighbours": "1 Si at 1.60 Å, 1 Hf at 2.17 Å and 1 Y at 2.33 Å", "spin_on_each_atom": {"HSE06": 0.045, "DD-PBE0": 0.043, "r²SCAN": 0.052, "PBEsol": 0.045}, "spin_in_its_sphere_in_HSE06": {"s": 0.001, "p": 0.04}, "isotropic_a_MHz": {"HSE06": -2.8, "DD-PBE0": -2.95, "r²SCAN": -4.99, "PBEsol": -0.99}, "core's_part_of_a_in_HSE06_MHz": 6.63, "axial_b_MHz": {"HSE06": -8.15, "DD-PBE0": -7.86, "r²SCAN": -8.98, "PBEsol": -7.24}, "principal_values_in_HSE06_MHz": [-19.1, 5.44, 5.24], "axis_of_b_in_HSE06": "-0.26 0.89 -0.36", "quadrupole_coupling_eQVzz/h_MHz": {"HSE06": -3.51, "DD-PBE0": -3.54, "r²SCAN": -3.09, "PBEsol": -2.91}, "η_in_HSE06": 0.61}, {"nucleus": "¹⁷⁷Hf", "count": 1, "place_Å": "0.92 2.76 1.18", "from_the_nearest_atom_with_the_most_spin_Å": 2.18, "neighbours": "8 O at 2.05 to 2.30 Å", "spin_on_each_atom": {"HSE06": -0.013, "DD-PBE0": -0.013, "r²SCAN": -0.01, "PBEsol": -0.007}, "spin_in_its_sphere_in_HSE06": {"p": -0.001, "d": -0.012}, "isotropic_a_MHz": {"HSE06": -17.3, "DD-PBE0": -17.7, "r²SCAN": -13.4, "PBEsol": -9.36}, "axial_b_MHz": {"HSE06": -0.72, "DD-PBE0": -0.73, "r²SCAN": -0.56, "PBEsol": -0.35}, "principal_values_in_HSE06_MHz": [-18.7, -16.9, -16.2], "axis_of_b_in_HSE06": "-0.31 0.68 -0.66"}, {"nucleus": "¹⁷O", "count": 1, "place_Å": "2.15 -0.67 3.85", "from_the_nearest_atom_with_the_most_spin_Å": 2.63, "neighbours": "1 Si at 1.60 Å and 2 Hf at 2.12 to 2.26 Å", "spin_on_each_atom": {"HSE06": 0.035, "DD-PBE0": 0.033, "r²SCAN": 0.053, "PBEsol": 0.053}, "spin_in_its_sphere_in_HSE06": {"p": 0.032}, "isotropic_a_MHz": {"HSE06": -1.51, "DD-PBE0": -1.5, "r²SCAN": -4.77, "PBEsol": -1.24}, "core's_part_of_a_in_HSE06_MHz": 5.23, "axial_b_MHz": {"HSE06": -6.46, "DD-PBE0": -6.14, "r²SCAN": -9.12, "PBEsol": -8.62}, "principal_values_in_HSE06_MHz": [-14.4, 4.98, 4.91], "axis_of_b_in_HSE06": "-0.08 0.88 -0.47", "quadrupole_coupling_eQVzz/h_MHz": {"HSE06": -2.44, "DD-PBE0": -2.47, "r²SCAN": -1.99, "PBEsol": -1.88}, "η_in_HSE06": 0.9}], "agreement_between_methods": {"about": "Each is against HSE06. The overlap is 1 − Σ|s − s′|/Σ(|s| + |s′|) over all atoms, and is 1 where their spins are the same. The counts and the mean are over the shells above that have a principal value of 5 MHz or more in HSE06, and the mean is of the changes' sizes, in the principal value whose axis lies nearest to that of HSE06's largest. DD-PBE0 has nearly HSE06's share of exact exchange in this host, so their agreement is little test.", "DD-PBE0": {"overlap_of_the_atoms'_spins": 0.98, "shells_with_the_same_sign_of_a": "7 of 7", "same_strongest_shell": true, "mean_change_in_the_largest_principal_value_percent": 2}, "r²SCAN": {"overlap_of_the_atoms'_spins": 0.83, "shells_with_the_same_sign_of_a": "7 of 7", "same_strongest_shell": true, "mean_change_in_the_largest_principal_value_percent": 22}, "PBEsol": {"overlap_of_the_atoms'_spins": 0.68, "shells_with_the_same_sign_of_a": "7 of 7", "same_strongest_shell": true, "mean_change_in_the_largest_principal_value_percent": 36}}, "host_crystal": {"space_group": "I4_1/amd", "primitive_cell_Å": ["3.2906 3.2906 2.9854", "-3.2906 -3.2906 2.9854", "3.2906 -3.2906 -2.9854"], "supercell_matrix": [[3, 1, 1], [-1, 0, 2], [-2, -3, -2]], "nearest_image_Å": 13.7}, "run_times": ["a rough start in PBEsol or PBEsol+U, an HSE06 relaxation, and the couplings in HSE06 and then in the three other methods, in VASP (181 atoms): 16,940 s on 16 vCPUs (AMD EPYC)."]}